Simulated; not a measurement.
{"formula": "InP", "space_group": "F-43m", "property": "the elastic constants, and the bulk, shear and Young's moduli", "method": {"name": "small strains, starting from the crystal as relaxed in r²SCAN+D4", "program": "our DFT code", "run_in": "r²SCAN+D4", "as_run": ["Our DFT code strained the relaxed crystal, in r²SCAN+D4."], "in_general": "The cell is strained slightly along each independent direction, its atoms are relaxed, and the elastic constants are read from the stresses, in the ground state's own method and magnetic order. The moduli are Hill's means for a dense polycrystal at 0 K. They say how a perfect crystal gives at first, and nothing of when it yields or breaks. Our DFT code, VASP or ABINIT gives the forces and stresses, and our own scripts fit the constants to them. Outside our DFT code they also relax the atoms, and they correct VASP's stress for its cutoff."}, "notes": ["Our DFT code strained the relaxed crystal, in r²SCAN+D4."], "structure": {"cell": {"a": 5.888}, "sites": [["In", "4a", 0, 0, 0], ["P", "4c", 0.25, 0.25, 0.25]], "relaxed_in": "r²SCAN+D4", "starting_structure": "a measured one from the Crystallography Open Database"}, "values": {"bulk_modulus_in_GPa": 70, "shear_modulus_in_GPa": 34, "Young's_modulus_in_GPa": 89}, "notes_on_the_results": {"notes": ["Elastic constants in GPa (atoms relaxed under strains of about 1%): C₁₁ = 99.8, C₁₂ = 55.5, C₄₄ = 46.2.", "A polycrystal, by Hill's mean: bulk modulus 70.3 GPa, shear modulus 34.4 GPa, Young's modulus 88.8 GPa, Poisson's ratio 0.29.", "A scan of these strained cells with the program dftd4 found no sharp step in D4."]}, "run_times": {"this_calculation": ["Our DFT code, r²SCAN+D4 relaxation in a fixed cell for the elastic constants, 3 runs (2 atoms, 7×7×7 k-mesh): from 3 s (1 step) to 8 s (3 steps) on 4 vCPUs (Intel Xeon), summing to 18 s.", "dftd4, D4 dispersion coefficients under strain (2 atoms): 1 s on 4 vCPUs (AMD EPYC).", "Together these used 76 vCPU-seconds."]}}